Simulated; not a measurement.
{"title": "The residual resistivity of PdAl (B20) with vacancies on sites of Al, 6.2 for each 100 of all its sites, which is 12% of its Al sites", "composition, at.%": {"Al": 46.7, "Pd": 53.3}, "the perfect crystal": "PdAl (B20), P2_13 (198)", "series": ["The residual resistivity of PdAl (B20) with vacancies on sites of Al", "The residual resistivity of PdAl (B20) with defects, about 6 for each 100 of all the crystal's sites", "The residual resistivity of aluminides with vacancies on sites of Al, about 6 for each 100 of all the crystal's sites"], "method": "The Kubo–Greenwood formula, summed by our own script on the levels and velocities of plane-wave PAW DFT in VASP 6.6.1, in r²SCAN, PBEsol and LDA, all on structures that PBEsol relaxed at 400 eV on 2×2×2 k-points. Each method has one self-consistent run on each cell, on 8 other inequivalent k-points, at 400 eV, with a Gaussian smearing of 0.1 eV and the PBE PAW datasets Al and Pd. These cells have no spin, since PBEsol, begun with parallel moments, had kept none over 0.15 μB by the end of its relaxation, though its iterations can lose weak ones. A periodic cell conducts perfectly by itself, so each one's conductivity, as a mean over directions, was summed with an added scattering rate η of 0.1 to 0.5 eV (a Lorentzian's half width), and fitted to 1/(ρ + aη) + cη. The result is the cells' mean ρ, and the extrapolation is our own. The atoms are at rest, so it leaves out phonons, as well as grain boundaries, surfaces, spin–orbit coupling and localisation beyond the cell.", "structures found by": "Three supercells of different shapes each had 96 Al and 96 Pd sites. In each, 12 random Al atoms were taken out. Each cell was shaken and relaxed on the learned potential PET-MAD, and PBEsol then relaxed its atoms and its cell. The disorder is frozen in, and wasn't annealed. We didn't calculate whether the crystal would hold so much, or would hold it in this form, so a real film may instead have other defects, clusters or a second phase.", "our tests": "We compared about 680 of our results with about 3 defects for each 100 sites, in PBEsol, with the dilute limit by another method and program, which they needn't match exactly. In hosts with ample carriers, about 530 defects with no spin gave a median of 0.99 times that limit, with four fifths between 0.78 and 1.22 times, and all between 0.3 and 2.5. Another 70 weak scatterers, whose limit is under 5 µΩ·cm, gave 0.8 to 2.3 times, and 34 that were run with spin 0.2 to 1.9. In semimetals and other hosts with few carriers, 46 gave 0.1 to 3.3 times. That leaves out the cases that we call unresolved and ten whose guests lay in another place, and no larger amount was compared. The functionals share these errors, so their spread is no bound on them.", "lab check": "This method narrowly passed its lab check on crystals. r²SCAN (or PBEsol, for three with moments) was off by a factor of 1.32 on average, where our limit for passing is 1.35, against the measured residual resistivities of 21 crystals with 2 to 26% of vacancies or solutes. It gave 0.6 to 1.3 times the measured value, but 3.5 times for one nitride whose perfect crystal is unstable. It put in the right order all ten pairs that differ only in amount, and whose measured values differ by over 20%. None had interstitials or exchanged atoms, and none was of NiAl, TiN, Ru, Mo, Rh or Ir.", "results": {"r²SCAN": {"the residual resistivity, in µΩ·cm": 68.1, "the same from each cell alone, µΩ·cm": [67.5, 71.6, 65.2], "the same from η of 0.2 to 0.6 eV, µΩ·cm": 70.6, "the same for the perfect crystal, which should give zero, µΩ·cm": 2.8, "states at the Fermi level, per eV and atom": 0.34, "the perfect crystal's states there": 0.25}, "PBEsol": {"the residual resistivity, in µΩ·cm": 66.8, "the same from each cell alone, µΩ·cm": [66.0, 70.6, 63.8], "the same from η of 0.2 to 0.6 eV, µΩ·cm": 69.5, "the same for the perfect crystal, which should give zero, µΩ·cm": 3.3, "states at the Fermi level, per eV and atom": 0.37, "the perfect crystal's states there": 0.26}, "LDA": {"the residual resistivity, in µΩ·cm": 66.1, "the same from each cell alone, µΩ·cm": [65.4, 69.7, 63.4], "the same from η of 0.2 to 0.6 eV, µΩ·cm": 68.9, "the same for the perfect crystal, which should give zero, µΩ·cm": 3.3, "states at the Fermi level, per eV and atom": 0.37, "the perfect crystal's states there": 0.26}}, "the methods' range, as % of their mean": 3, "the resistivity over the number of defects for each 100 of all the sites, µΩ·cm": {"r²SCAN": 11, "PBEsol": 11, "LDA": 11}, "each element's rough share of the states at the Fermi level within the atoms' spheres, in r²SCAN, %": {"Al": 15, "Pd": 85}, "the relaxed cells, in PBEsol": {"density, g/cm³": 7.78, "the perfect crystal's density, g/cm³": 7.78, "swelling over the perfect crystal with as many sites, % by volume (unsure by 0.5 points or more)": -2.5, "the largest principal strain of any cell against the perfect crystal, at equal volumes, % (unsure by up to 2 points)": 0.3, "rms move of the atoms from their sites, Å": 0.05, "shortest and typical distance from an atom of the first element to the nearest of the second, Å": {"Al–Al": [2.87, 2.95], "Al–Pd": [2.48, 2.53], "Pd–Pd": [2.83, 2.93]}}, "the first cell": {"vectors, Å": [[-0.007, -9.606, -9.629], [0.0, -9.617, 9.639], [-14.404, -0.005, -0.005]], "atoms, Å": [["Al", -5.6, -10.34, 4.13], ["Al", -6.45, -13.67, 1.66], ["Al", -7.92, -11.28, 0.73], ["Al", -8.83, -12.76, 3.2], ["Al", -5.53, -5.6, -0.74], ["Al", -7.91, -6.51, -4.06], ["Al", -8.82, -8.0, -1.68], ["Al", -6.45, -8.82, 1.7], ["Al", -7.92, -6.45, 0.82], ["Al", -8.8, -7.93, 3.2], ["Al", -5.51, -15.17, -0.79], ["Al", -6.46, -8.84, 6.48], ["Al", -8.83, -7.96, 7.91], ["Al", -5.53, -10.34, 8.87], ["Al", -6.43, -4.07, -3.17], ["Al", -8.84, -3.14, -1.69], ["Al", -5.58, -10.34, -5.48], ["Al", -6.5, -4.07, 1.72], ["Al", -7.96, -1.67, 0.75], ["Al", -5.55, -10.39, -0.78], ["Al", -6.47, -13.76, -3.25], ["Al", -7.97, -11.32, -4.08], ["Al", -8.88, -12.8, -1.68], ["Al", -5.47, -5.65, -5.54], ["Al", -6.42, -8.85, -7.95], ["Al", -7.94, -16.07, 0.73], ["Al", -8.84, -7.97, -6.47], ["Al", -0.71, -10.38, 4.04], ["Al", -1.66, -13.66, 1.68], ["Al", -3.14, -11.27, 0.74], ["Al", -4.05, -12.8, 3.16], ["Al", -0.77, -5.57, -0.76], ["Al", -1.72, -8.84, -3.18], ["Al", -4.09, -7.99, -1.7], ["Al", -0.75, -5.54, 4.08], ["Al", -1.63, -8.9, 1.68], ["Al", -3.16, -6.46, 0.76], ["Al", -4.07, -7.92, 3.21], ["Al", -0.77, -15.13, -0.75], ["Al", -1.67, -8.85, 6.5], ["Al", -3.2, -6.45, 5.59], ["Al", -0.77, -10.34, 8.9], ["Al", -1.66, -4.09, -3.18], ["Al", -3.16, -11.29, 5.57], ["Al", -4.06, -3.18, -1.68], ["Al", -0.81, -10.31, -5.56], ["Al", -1.67, -4.05, 1.68], ["Al", -3.16, -1.61, 0.75], ["Al", -4.11, -12.77, -6.45], ["Al", -0.73, -10.4, -0.73], ["Al", -1.73, -13.64, -3.14], ["Al", -3.23, -11.23, -4.06], ["Al", -0.77, -15.15, 4.08], ["Al", -1.73, -8.81, -7.97], ["Al", -3.18, -16.06, 0.73], ["Al", -10.32, -10.37, 4.07], ["Al", -11.35, -13.59, 1.67], ["Al", -10.33, -5.57, -0.72], ["Al", -11.24, -8.9, -3.15], ["Al", -12.76, -6.44, -4.08], ["Al", -13.68, -7.97, -1.67], ["Al", -10.3, -5.53, 4.08], ["Al", -11.28, -8.93, 1.66], ["Al", -12.76, -6.49, 0.75], ["Al", -13.63, -8.02, 3.14], ["Al", -10.37, -15.12, -0.78], ["Al", -11.2, -8.84, 6.48], ["Al", -12.7, -6.44, 5.58], ["Al", -13.66, -17.55, -1.65], ["Al", -10.33, -10.37, 8.86], ["Al", -11.24, -4.05, -3.18], ["Al", -12.75, -11.28, 5.52], ["Al", -13.66, -3.15, -1.67], ["Al", -10.32, -10.41, -5.56], ["Al", -11.24, -4.05, 1.69], ["Al", -12.76, -1.65, 0.75], ["Al", -13.64, -12.75, -6.45], ["Al", -10.37, -10.39, -0.74], ["Al", -12.74, -11.32, -4.05], ["Al", -13.64, -12.75, -1.65], ["Al", -10.36, -15.16, 4.07], ["Al", -11.25, -8.86, -7.96], ["Al", -12.74, -16.02, 0.75], ["Al", -13.69, -7.92, -6.46], ["Pd", -8.91, -13.71, 0.74], ["Pd", -7.89, -10.35, 3.13], ["Pd", -6.48, -12.75, 4.13], ["Pd", -5.52, -11.29, 1.73], ["Pd", -8.84, -8.94, -4.09], ["Pd", -7.91, -5.53, -1.67], ["Pd", -6.5, -7.96, -0.7], ["Pd", -5.56, -6.53, -3.13], ["Pd", -8.89, -8.91, 0.72], ["Pd", -7.9, -5.5, 3.25], ["Pd", -6.46, -7.86, 4.15], ["Pd", -5.51, -6.43, 1.76], ["Pd", -8.83, -8.92, 5.51], ["Pd", -7.92, -15.16, -1.71], ["Pd", -6.48, -17.52, -0.73], ["Pd", -5.51, -16.1, -3.12], ["Pd", -8.84, -4.12, -4.11], ["Pd", -7.9, -10.35, 7.92], ["Pd", -6.48, -3.13, -0.7], ["Pd", -5.53, -11.32, 6.5], ["Pd", -8.91, -4.08, 0.74], ["Pd", -7.93, -10.35, -6.52], ["Pd", -6.51, -12.74, -5.54], ["Pd", -5.53, -11.28, -7.92], ["Pd", -8.89, -13.69, -4.08], ["Pd", -7.91, -10.36, -1.71], ["Pd", -6.49, -12.75, -0.76], ["Pd", -5.57, -11.36, -3.11], ["Pd", -8.88, -18.51, 0.71], ["Pd", -7.89, -15.15, 3.13], ["Pd", -6.45, -7.96, -5.54], ["Pd", -5.5, -16.12, 1.7], ["Pd", -4.1, -13.65, 0.68], ["Pd", -3.14, -10.32, 3.15], ["Pd", -1.66, -12.71, 4.08], ["Pd", -0.69, -11.33, 1.68], ["Pd", -4.11, -8.8, -4.11], ["Pd", -3.13, -5.59, -1.73], ["Pd", -1.71, -7.95, -0.7], ["Pd", -0.74, -6.52, -3.16], ["Pd", -4.1, -8.91, 0.74], ["Pd", -3.12, -5.5, 3.16], ["Pd", -1.68, -7.92, 4.12], ["Pd", -0.72, -6.5, 1.71], ["Pd", -4.1, -8.88, 5.57], ["Pd", -3.16, -15.11, -1.7], ["Pd", -1.71, -17.51, -0.74], ["Pd", -0.73, -16.08, -3.11], ["Pd", -4.05, -4.14, -4.11], ["Pd", -3.13, -10.34, 7.93], ["Pd", -1.7, -3.12, -0.71], ["Pd", -0.72, -11.3, 6.51], ["Pd", -4.1, -4.08, 0.73], ["Pd", -3.2, -10.27, -6.49], ["Pd", -1.71, -12.71, -5.51], ["Pd", -0.74, -11.27, -7.91], ["Pd", -4.12, -13.69, -4.12], ["Pd", -3.15, -10.35, -1.71], ["Pd", -1.72, -12.73, -0.73], ["Pd", -0.74, -11.3, -3.13], ["Pd", -4.11, -18.45, 0.68], ["Pd", -3.11, -15.16, 3.11], ["Pd", -1.76, -7.89, -5.55], ["Pd", -0.73, -16.09, 1.68], ["Pd", -13.71, -13.67, 0.69], ["Pd", -12.72, -10.44, 3.06], ["Pd", -11.27, -12.73, 4.08], ["Pd", -10.29, -11.31, 1.69], ["Pd", -13.7, -8.91, -4.11], ["Pd", -12.7, -5.52, -1.69], ["Pd", -11.29, -7.94, -0.72], ["Pd", -10.3, -6.52, -3.11], ["Pd", -13.67, -8.94, 0.7], ["Pd", -12.71, -5.53, 3.13], ["Pd", -11.26, -7.92, 4.1], ["Pd", -10.31, -6.52, 1.72], ["Pd", -13.67, -8.91, 5.54], ["Pd", -12.72, -15.11, -1.71], ["Pd", -11.27, -17.52, -0.71], ["Pd", -10.28, -16.05, -3.14], ["Pd", -13.69, -13.68, 5.52], ["Pd", -12.72, -10.32, 7.94], ["Pd", -11.28, -3.11, -0.72], ["Pd", -10.29, -11.3, 6.47], ["Pd", -13.7, -4.11, 0.72], ["Pd", -12.73, -10.31, -6.48], ["Pd", -11.25, -12.76, -5.51], ["Pd", -10.31, -1.7, 1.69], ["Pd", -13.7, -13.73, -4.07], ["Pd", -12.71, -10.35, -1.7], ["Pd", -11.31, -12.73, -0.69], ["Pd", -10.35, -11.34, -3.12], ["Pd", -13.7, -18.49, 0.74], ["Pd", -12.76, -15.1, 3.13], ["Pd", -11.28, -7.94, -5.51], ["Pd", -10.31, -16.09, 1.7]]}, "run_times": ["relaxations with the learned potential PET-MAD, and not DFT, 4 runs (180 to 192 atoms): 37 to 50 s each on 4 vCPUs (AMD EPYC).", "PBEsol test for moments, in VASP, 4 runs (180 to 192 atoms): 545 to 1,226 s each on 32 vCPUs (AMD EPYC).", "PBEsol relaxation, in VASP, 4 runs (180 to 192 atoms): 1,008 to 1,767 s each on 32 vCPUs (AMD EPYC, Intel Xeon).", "r²SCAN single point with optical matrix elements, in VASP, 6 runs (180 to 192 atoms): 1,023 to 2,314 s each on 32 vCPUs (AMD EPYC, Intel Xeon).", "PBEsol single point with optical matrix elements, in VASP, 6 runs (180 to 192 atoms): 852 to 1,315 s each on 32 vCPUs (AMD EPYC, Intel Xeon).", "LDA single point with optical matrix elements, in VASP, 6 runs (180 to 192 atoms): 794 to 1,509 s each on 32 vCPUs (AMD EPYC, Intel Xeon)."]}